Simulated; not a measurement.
{"formula": "Ra2PtPuO6", "space_group": "Fm-3m", "property": "refractive index and optical absorption", "method": {"name": "r²SCAN by independent particles, moved to HSE06's gap, without excitons, local fields, phonons or spin–orbit coupling", "program": "dft", "known_error": "We have no test on magnets, and in our tests on 54 other crystals with direct gaps over 1.2 eV, it missed the refractive index measured below the gap by 3% on average."}, "notes": ["Spin–orbit coupling, which is left out, splits a partly filled f shell, and may change the gap and this spectrum markedly.", "The onsets share the error of HSE06's gap. We have no test on such magnets, and in our tests on four magnetic dioxides of actinides HSE06 missed the measured gap by 0.3 eV on average.", "The remaining notes are on the crystal's structure and ground state.", "Nearly all the compounds of Ra from which the hull is built are copies of like elements' compounds, so a missing competing phase is likelier than usual.", "A partly filled 5f shell has several states in r²SCAN, and a calculation can end in one that is up to 0.1 eV per atom above the lowest, with another gap and another ranking of the magnetic orders.", "r²SCAN puts the filled 5f levels of plutonium too high and the empty ones too low, so the real gap may be much wider than r²SCAN's, as it was by 1.5 to 2 eV in our tests of three dioxides.", "r²SCAN can choose the wrong magnetic order, or give one to a crystal that really has none."], "caution": "Some of these results are doubtful; see the notes after them.", "structure": {"cell": {"a": 8.499}, "sites": [["Ra", "8c", 0.25, 0.25, 0.25], ["Pt", "4a", 0, 0, 0], ["Pu", "4b", 0.5, 0.5, 0.5], ["O", "24e", 0.24, 0, 0]], "relaxed_in": "r²SCAN", "starting_structure": "a guess, made by putting other elements into another crystal's structure, with its cell estimated from like compounds, by learned potentials and a fit to DFT's volumes"}, "values": {"refractive_index_at_long_wavelengths": 2.33, "electronic_permittivity": 5.41, "refractive_index_at_589_nm": 2.44, "abbe_number": 11, "onset_of_direct_absorption_at_1_per_μm_eV": 2.78, "onset_above_band_gap_eV": 0.07, "onset_of_direct_absorption_at_10_per_μm_eV": 3.08, "direct_absorption_at_589_nm_per_μm": 0, "efficiency_of_an_ideal_solar_cell_0.5_μm_thick_by_direct_absorption_percent": 7.0}, "ground_state": {"method": "r²SCAN", "program": "dft", "energy_above_hull_meV_per_atom": 0, "magnetic_order": "antiferromagnetic", "kind_of_order_is_decided_in_this_method": false}, "notes_on_the_results": {"notes": ["Every transition is moved up by 1.62 eV, which makes the least direct gap 2.78 eV, as in HSE06. The band gap in HSE06 is 2.71 eV, and without phonons nothing is absorbed between the two.", "The transition across r²SCAN's least direct gap is forbidden or nearly so: its Kane energy 2|p|²/m is under 0.01 eV. The first transition at that point whose mean Kane energy is 1 eV or more lies 2.84 eV higher.", "Some polarisation reaches 1 per μm at 2.78 eV, and at 3.02 eV all of them do, a spread of 0.24 eV. In between, the strongest absorption falls back to 1.1 per μm, at 3.02 eV.", "Up to 10 eV, the mean ε₂, smoothed by 0.1 eV, has peaks of 3.8 at 3.9 eV, 2.9 at 4.8 eV and 7.7 at 7.5 eV.", "Sunlight (AM1.5G) offers 3.9 mA/cm² above the band gap of 2.71 eV, of which a film 500 nm thick on a mirror, with no reflection at its front, absorbs 3.2 by direct transitions. With only the radiative loss of a perfect absorber with that gap, a film's efficiency would be 7.0%. That is as uncertain as the absorption near the edge.", "The shift exceeds the gap that it corrects, so the strength of the absorption near the edge is uncertain. Where that absorption is strong, the index is uncertain too, even at long wavelengths. In a magnet one shift for all transitions is crude, and those within an ion's own shell, which colour many such crystals, are missing. Its magnetic order, with its orbitals, has less symmetry than the given structure, and so adds to any difference between polarisations. Domains, or warmth, would average that part out. With Pu, spin–orbit coupling could lower the edge by anything from almost nothing to about 1.2 eV, and no value from this spectrum is corrected for that. If p, d or f levels of Pt and Pu form a band edge, spin–orbit coupling mixes them, which can brighten a weak or forbidden transition, though not one that parity forbids, and can shrink the spread between polarisations. r²SCAN misplaces the f levels of Pu, so the transitions from or to them are unreliable.", "The order of its spins splits polarisations that the given structure makes alike, so the spread of the onsets is unsure, and the birefringence may owe something to that order.", "The remaining notes are on the crystal's structure and ground state.", "The ground state's moments on plutonium are the spins alone, without the orbital moments that spin–orbit coupling brings. The real moments on plutonium, and their order, may be quite different, or they may vanish.", "In its magnetic order, a distortion shifts atoms by up to 0.02 Å, which is averaged out in the structure that is given.", "Its orders lie further apart than couplings of spins could put them, mostly by their fillings of the 5f orbitals, so the order is in doubt."]}, "run_times": {"this_property": ["HSE06 single point with band energies, 2 runs (20 atoms, 16 k-points, bands at 5 k-points, spin-polarised): 4.3 to 7.5 min each on 32 vCPUs.", "PBEsol+U single point, 2 runs (20 atoms, 16 k-points, spin-polarised): 10 to 17 s each on 4 vCPUs (Intel Xeon).", "PBEsol+U search for the lowest filling of the orbitals (20 atoms, 16 k-points, spin-polarised, light settings): 1.9 min on 4 vCPUs (Intel Xeon).", "r²SCAN single point with independent-particle optics, 2 runs (20 atoms, 108 k-points, spin-polarised): 37 s (1 k-point for the optics, 81 empty bands) and 28 min (118 empty bands, k·p interpolation between the k-points) on 16 vCPUs (Intel Xeon).", "Together these used 14 vCPU-hours."]}}